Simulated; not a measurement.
{"material": "amorphous C₇₅H₁₅B₁₀ at 2.943 g/cm³", "nominal_atomic_percent": {"B": 10.0, "C": 75.0, "H": 15.0}, "how_its_cells_were_made": "Learned potentials (NEPs) cooled 6 melts of about 112 atoms (starting temperature 4000 K) at 35 to 140 K/ps, at the stated density. Of several coolings of each, the amorphous one of lowest energy was annealed by the learned potential PET-MAD. The amorphous ones were 6 from NEP89. VASP, in r²SCAN+rVV10 without spin, then relaxed each glass's atoms at 0 K. Springs hindered gas molecules from forming while it was hot. The density is an input. So fast a quench leaves far more dangling bonds than a real film has, and the composition may really crystallise or unmix.", "cells": 5, "density": {"method": "It's an input.", "g_per_cm3": 2.94}, "pressure": {"method": "The static pressure at that density, in r²SCAN+rVV10 by our DFT code.", "known_error": "It was within 1.5 GPa of VASP's in 19 films. It depends on the quench, and isn't a prediction of a deposited film's stress.", "caution": "Some of these results are doubtful; see the notes after them.", "gpa": 21.1, "notes_on_the_results": {"caution": ["At this density the quenched network is strongly compressed, so the values below aren't those of a film that is free of stress."]}}, "thermal_conductivity": {"method": "Calculated by the harmonic theory of Allen and Feldman, in r²SCAN+rVV10 without spin, by our plane-wave PAW DFT code. That relaxed each cell's atoms again at its volume, to 0.003 eV/Å, and found its force constants by perturbation theory, at 500 eV and the k-point (¼, ¼, ¼). They were interpolated to 4×4×4 wavevectors, with the long-ranged forces of the Born charges. Those forces are left out in cells 1, 2 and 3, where the filled and empty levels at that k-point, which may be a defect's, lie within 0.5 eV, and the levels there are smeared by 0.05 eV. A mode's diffusivity sums its couplings to the others by the heat flux, and we gave that sum's delta function a Gaussian's standard deviation of 2.9 meV, which is four spacings of the lower half of the modes. The modes have Bose–Einstein statistics, and the structure is frozen at every temperature. Anharmonicity, the long free paths of sound waves, any electrons' heat and a film's interfaces are left out.", "known_error": "It failed its check, and can read far too low. For 17 films of silicon nitride, silicon and carbon at room temperature, it gave a median 0.7 of the measured value, and 0.4 to 1.0 for eight in ten. It told them apart no better than one constant does. Hydrogenated silicon came out at a third of the measured value, and a bulk diamond-like carbon at under a tenth. Three carbon films read 0.8 to 1.5 at room temperature, and 0.4 to 0.9 at 100 K.", "numerical_tests": "In tests on ten networks' cells, more k-points moved the value at 300 K by 1% or less, and the Born charges' forces by up to 3%. Twice the atoms raised silicon's by 11%. VASP's force constants, with our own sum, agreed within about 1% in one cell.", "cautions": ["Some of these results are doubtful; see the notes after them."], "at_300_k_w_per_m_k": 2.12, "its_standard_error_over_the_cells": 0.06, "by_cell_at_300_k_w_per_m_k": {"1": 1.98, "2": 2.3, "3": 1.99, "4": 2.17, "5": 2.17}, "thermal_diffusivity_at_300_k_mm2_per_s": 1.01, "by_temperature_w_per_m_k": {"100 K": 0.46, "150 K": 0.898, "200 K": 1.35, "250 K": 1.77, "300 K": 2.12, "400 K": 2.67, "500 K": 3.04, "600 K": 3.28}, "notes_on_the_results": {"cautions": ["In every cell, halving or doubling the Gaussian changes the value at 300 K by 13 to 18%.", "In every cell, halving or doubling the Gaussian changes the value at 100 K by 40 to 50%."]}}, "minimum_thermal_conductivity": {"method": "Cahill and Pohl's formula, for comparison, with the speeds of sound from Voigt's averages of VASP's r²SCAN+rVV10 elastic constants. For those a learned potential proposed how the ions follow a strain.", "known_error": "For 17 films, the value at 300 K was a median 0.75 of the measured one, and 0.55 to 1.5 for eight in ten. It told them apart no better than one constant does.", "longitudinal_and_transverse_speeds_km_per_s": [15.3, 9.2], "at_300_k_w_per_m_k": 1.9, "at_high_temperature_w_per_m_k": 5.8}, "thermodynamics": {"method": "Our harmonic sums over the same r²SCAN+rVV10 modes of our DFT code, at constant volume.", "known_error": "They weren't checked against measurements. They leave out anharmonicity, expansion, the glass transition and the configurational entropy.", "heat_capacity_j_per_g_k": {"100 K": 0.0657, "150 K": 0.184, "200 K": 0.344, "250 K": 0.525, "300 K": 0.712, "400 K": 1.06, "500 K": 1.34, "600 K": 1.55}, "vibrational_entropy_at_300_k_j_per_k_and_mole_of_atoms": 3.59, "zero_point_energy_mev_per_atom": 193.0}, "vibrations": {"method": "Our sums over the same harmonic r²SCAN+rVV10 modes and Allen–Feldman diffusivities of our DFT code, with the cells pooled. A participation ratio is 1 where all atoms share a mode's energy equally.", "known_error": "They weren't checked against measurements. In four cells of various glasses, VASP's wavenumbers agreed within about 5 cm⁻¹ (root mean square). So small a cell describes the lowest band poorly, and overstates a localised mode's participation ratio.", "columns": ["per cent of the modes", "their mean diffusivity in mm²/s", "per cent of the conductivity at 300 K", "their mean participation ratio at Γ", "per cent of the infrared intensity at Γ, by the Born charges of cells 4 and 5"], "by_wavenumber_per_cm": {"0 to 200": [0.8, 5.066, 13.0, 0.18, 0.9], "200 to 400": [6.5, 1.657, 30.4, 0.4, 3.3], "400 to 600": [12.9, 0.994, 27.4, 0.45, 5.9], "600 to 800": [15.7, 0.821, 18.5, 0.47, 11.7], "800 to 1000": [15.6, 0.536, 7.5, 0.43, 15.0], "1000 to 1200": [18.3, 0.27, 2.5, 0.37, 11.0], "1200 to 1400": [17.9, 0.124, 0.6, 0.26, 14.7], "1400 to 1600": [6.3, 0.041, 0.0, 0.09, 23.2], "1600 to 1800": [1.0, 0.006, 0.0, 0.03, 1.5], "2200 to 2400": [0.1, 0.0, 0.0, 0.01, 0.0], "2400 to 2600": [0.1, 0.001, 0.0, 0.01, 2.0], "2600 to 2800": [0.2, 0.002, 0.0, 0.01, 0.0], "2800 to 3000": [1.0, 0.003, 0.0, 0.01, 4.6], "3000 to 3200": [2.2, 0.002, 0.0, 0.01, 5.4], "3200 to 3400": [1.3, 0.0, 0.0, 0.01, 0.8], "3400 to 3600": [0.2, 0.0, 0.0, 0.01, 0.0]}}, "notes_on_the_results": {"remarks": ["One melt gave no relaxation. The relaxation stalled."]}, "run_times": ["r²SCAN+rVV10 relaxation, perturbation theory and Allen–Feldman sums in our DFT code, 3 runs (112 atoms): 302 to 333 s each on 16 vCPUs (AMD EPYC).", "r²SCAN+rVV10 relaxation, perturbation theory with a field and Allen–Feldman sums in our DFT code, 2 runs (112 atoms): 395 to 457 s each on 16 vCPUs (AMD EPYC)."]}